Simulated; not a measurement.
{"step": "CF4* → CF3* + F*", "face": "Pt(111)", "about": "Part of a network of reactions for the thermal atomic layer deposition of Pt on itself. The slab was cut from the crystal at rev-vdW-DF2's lattice (a = 3.954 Å), and is 6.8 Å thick, with its lowest 50% of atoms held. In rev-vdW-DF2's tests of this slab with Cl, CO and an adatom, a finer k-mesh than the energies' moved an energy of adsorption by up to 0.02 eV (1.5%), a wider cell (where the site was the same) by 0.03 eV (1.7%), and more held layers by 0.04 eV (2.7%), where the percentages are of those energies' mean size.", "method": "Plane-wave PAW DFT in our DFT code. rev-vdW-DF2 made the structures and vibrations, from starts that learned potentials proposed, and r²SCAN+rVV10, optB88-vdW and RPBE are single points on those structures. optB88-vdW is close kin to rev-vdW-DF2, so their agreement shows little, and RPBE has no dispersion, so it binds large fragments too weakly. A star marks what is adsorbed. Each fragment is alone in its cell on a clean face, where a film that grows is crowded and rough. Energies are electronic, with no zero-point energy unless they say so. The slab is Pt76, with its lowest 38 atoms held, in a cell of 1.29 nm² by 25 Å, with a dipole correction. Its k-mesh is 2×2 shifted for structures and 3×3 shifted for energies, which are extrapolated from a Gaussian smearing of 0.2 eV. Each energy had a search for lower electronic states. rev-vdW-DF2's also tested for a magnet, and the other methods have spin only where it found one. Wavenumbers are with the slab held still, so by the reduced mass the stretch of a bond to one of its atoms is too low, by up to about half where that atom is much the lighter. Reactants and products are each at their lowest found, and apart, from runs that aren't among those timed here. Free molecules and solids were relaxed in rev-vdW-DF2 too, in cells and meshes of their own, and each method has one cutoff for them and the slab. Atoms count as bonded within 1.22 times the sum of their covalent radii plus 0.1 Å, and hollows of different stacking aren't told apart.", "search": "The learned potential PET-MAD began 18 scans and 40 guesses with the bonds half made, and refined the lowest, which it also tried at 24 other places. Another learned potential climbed from 32 copies of the lowest tops. DFT tried 4 of the lowest paths, and a lower one may exist. Moves between sites and conformers are taken to be faster than the step. One calculator jumped between all these structures, which is the likely cause of any warning on its trajectory's energy.", "known_errors": ["Against 15 barriers of small molecules on Ru, Rh, Ir and NiAl, derived from measurements (three are those of functionals that match molecular beams, one of them RPBE), the mean absolute error was 0.41 eV (46% of the mean size) in rev-vdW-DF2, 0.50 (55%) in r²SCAN+rVV10, 0.35 (39%) in optB88-vdW and 0.16 (18%) in RPBE. On average rev-vdW-DF2 put the 7 from the gas 0.56 eV (77%) too low, the 5 splittings on the surface 0.29 eV (31%) too low and the 3 recombinations 0.28 eV (22%) too high. In rev-vdW-DF2, 29 differences between them of over 0.2 eV (0.87 on average) were 58% off, and 86% had the right sign. So rev-vdW-DF2 missed our pass mark (0.2 eV and 25%, with differences under 50% off and 85% right in sign). RPBE met it. Trends between faces are barely tested. No measured case had a halogen, a precursor or a large ligand, or was on Mo or a silicide.", "A random 162 steps were searched again on PET-MAD alone, about three times as hard and from another seed. In rev-vdW-DF2 its top was over 0.1 eV lower (about 14% of a typical barrier) in 24, and that much higher in 11. Only 10 of the lower ones were converged saddles that lead to the products, and those were at most 0.5 eV lower.", "As a test of the program alone, VASP made r²SCAN+rVV10 single points on the same structures for 1099 steps of smaller fragments without spin. Its barriers differed from our DFT code's by a mean 0.004 eV (0.6% of their mean size), and by at most 0.03."], "outcome": "The top is a saddle that was converged on DFT's forces, with a negative curvature along its mode. DFT relaxations from its two sides gave the structures before and after it. Those could stop at 0.05 eV/Å, so either may be a shelf and no true minimum.", "top_above_the_reactants_eV": {"rev-vdW-DF2": 2.53, "r²SCAN+rVV10": 2.42, "optB88-vdW": 2.48, "RPBE": 2.87, "range": "0.45 eV, 17% of their mean size (0.11 eV without RPBE)"}, "top_above_the_free_molecule_eV": {"rev-vdW-DF2": 2.37, "r²SCAN+rVV10": 2.16, "optB88-vdW": 2.24, "RPBE": 2.96, "range": "0.80 eV, 33% of their mean size (0.21 eV without RPBE)", "signs": "agree"}, "reaction_energy_eV": {"rev-vdW-DF2": 0.44, "r²SCAN+rVV10": 0.27, "optB88-vdW": 0.4, "RPBE": 0.86, "range": "0.59 eV, 120% of their mean size (0.17 eV without RPBE)", "signs": "agree"}, "rates": {"about": "By transition-state theory, at kT/h over the highest in free energy of the top and the two sides, with no tunnelling, diffusion or count of equivalent paths. Where two fragments meet, a constant is per site, and is to be multiplied by both coverages. The adsorbate's atoms vibrate harmonically on a rigid slab, with imaginary modes and those under 50 cm⁻¹ raised to that, which understates the entropy of what is loosely bound.", "°C": [200, 300, 400], "forward": {"rev-vdW-DF2_zero_point_change_to_the_top_eV": -0.08, "rev-vdW-DF2_prefactor_over_the_top_at_300_°C_per_s": "1.8e+12", "log10_rate_constant_per_s": {"rev-vdW-DF2": [-14.0, -9.3, -6.1], "r²SCAN+rVV10": [-12.7, -8.3, -5.2], "optB88-vdW": [-13.4, -8.9, -5.7], "RPBE": [-17.5, -12.3, -8.6], "range": [4.8, 4.0, 3.4], "range_without_RPBE": [1.3, 1.0, 0.9]}}, "backward": {"rev-vdW-DF2_zero_point_change_to_the_top_eV": -0.01, "rev-vdW-DF2_prefactor_over_the_top_at_300_°C_per_s": "7.6e+12", "log10_rate_constant_per_s": {"rev-vdW-DF2": [-9.3, -5.4, -2.7], "r²SCAN+rVV10": [-9.8, -5.8, -3.0], "optB88-vdW": [-9.2, -5.3, -2.6], "RPBE": [-8.3, -4.6, -2.0], "range": [1.5, 1.2, 1.0], "range_without_RPBE": [0.6, 0.5, 0.4]}}, "from_the_gas": {"about": "Of an ideal gas that is trapped at every collision, and then either leaves or takes this step, on 15 sites a nm².", "collisions_per_site_and_s_at_10_Pa": [8600.0, 7800.0, 7200.0], "log10_chance_per_collision": {"rev-vdW-DF2": [-27.3, -22.7, -19.5], "r²SCAN+rVV10": [-25.1, -20.9, -18.0], "optB88-vdW": [-26.0, -21.6, -18.6], "RPBE": [-33.6, -27.9, -23.9], "range": [8.5, 7.0, 5.9], "range_without_RPBE": [2.2, 1.8, 1.5]}}}, "in_rev-vdW-DF2": {"apart": {"CF4*": "no bond to the slab", "F*": "F to 1 Pt", "CF3*": "C to 1 Pt"}, "along_the_path": {"before": {"eV_against_the_top_on_the_structures_mesh": -2.54, "parting_F1–C2_Å": 1.34, "bonded": "no bond to the slab"}, "top": {"eV_against_the_top_on_the_structures_mesh": 0.0, "parting_F1–C2_Å": 2.13, "bonded": "F to 1 Pt"}, "after": {"eV_against_the_top_on_the_structures_mesh": -2.06, "parting_F1–C2_Å": 3.21, "bonded": "F to 1 Pt; C to 1 Pt"}}, "at_the_top": {"bonds_to_the_slab_Å": {"F1–Pt(s)": [2.05]}, "own_bonds_Å": {"C2–F3": 1.33, "C2–F4": 1.31, "C2–F5": 1.31}, "bader_charge_e": -0.34, "bader_charges_e": {"F1": -0.55, "C2": 2.04, "F3": -0.62, "F4": -0.6, "F5": -0.61}, "work_function_eV": {"clean": 5.95, "with_it": 5.8}, "d_band_centre_of_the_bonded_atoms_when_clean_eV": -2.18, "moment_of_the_cell_μB": 0.24, "largest_move_of_a_slab_atom_Å": 0.05, "wavenumbers_cm-1": "245i 24 32 61 81 100 181 220 385 495 525 629 861 1171 1259", "structure_Å": "F1 0.00 0.00 2.05; C2 0.14 -1.88 3.04; F3 0.68 -3.08 2.91; F4 0.78 -1.21 3.95; F5 -1.15 -1.94 3.24; Pt(s) -0.14 0.34 0.04"}}, "notes": ["No barrier was sought between the gas and its adsorbed state."], "doubts": ["Some of these results are doubtful; see the notes after them."], "notes_on_the_results": {"doubts": ["The top has a moment in r²SCAN+rVV10 that differs from rev-vdW-DF2's by over 2 μB, so that energy may include the slab's own magnetism.", "The top had the program's warning on its electronic state: unconfirmed state."]}, "run_times": ["a search for a fragment's poses with the learned potential PET-MAD (81 atoms): 384 s on 16 vCPUs (Intel Xeon).", "a search for a step's saddles with the learned potential PET-MAD (81 atoms): 1,022 s on 16 vCPUs (AMD EPYC).", "rev-vdW-DF2 search for a saddle and its ends in our DFT code, with the learned potential PET-MAD choosing the steps, 2 runs (81 atoms): 1,165 to 1,515 s each on 16 vCPUs (AMD EPYC).", "rev-vdW-DF2 relaxation of a slab in our DFT code (76 atoms): 85 s on 16 vCPUs (Intel Xeon).", "rev-vdW-DF2 single point on a slab in our DFT code, with a search for lower electronic states, 3 runs (76 to 81 atoms): 26 to 1,137 s each on 16 vCPUs (AMD EPYC, Intel Xeon).", "r²SCAN+rVV10 single point on a slab in our DFT code, with a search for lower electronic states, 2 runs (76 to 81 atoms): 201 to 3,851 s each on 16 vCPUs (AMD EPYC, Intel Xeon).", "optB88-vdW single point on a slab in our DFT code, with a search for lower electronic states, 2 runs (76 to 81 atoms): 106 to 507 s each on 16 vCPUs (AMD EPYC).", "RPBE single point on a slab in our DFT code, with a search for lower electronic states, 2 runs (76 to 81 atoms): 88 to 273 s each on 16 vCPUs (AMD EPYC, Intel Xeon).", "searches for saddles and their ends with a learned potential, and not DFT (81 atoms): 34 s on one shared H100.", "rev-vdW-DF2 force constants of an adsorbate by finite differences in our DFT code (81 atoms): 907 s on 16 vCPUs (Intel Xeon)."]}